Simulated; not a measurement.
{"formula": "Rb3Mn2Se4", "space_group": "C2/c", "property": "altermagnetism and spin splitting", "method": {"name": "r²SCAN+rVV10", "program": "dft", "known_error": "Its classing of a given order agreed with a second analysis for all 137 antiferromagnets in our tests, so it is as sure as the calculated order and structure."}, "notes": ["The remaining notes are on the crystal's structure and ground state.", "r²SCAN+rVV10 can give a metal moments that are too large, or that the real one lacks, and can choose the wrong order."], "values": {"is_altermagnet": false, "largest_spin_moment_within_a_sphere_μB": 3.99, "best_other_order_less_best_altermagnet_meV_per_magnetic_atom": -137}, "structure": {"cell": {"a": 14.857, "b": 10.995, "c": 6.891, "beta": 92.59}, "sites": [["Rb", "4e", 0, 0.0971, 0.25], ["Rb", "8f", 0.116, 0.3663, 0.5267], ["Mn", "8f", 0.2138, 0.1263, 0.9412], ["Se", "8f", 0.1252, 0.3125, 0.0157], ["Se", "8f", 0.1728, 0.0666, 0.6017]], "relaxed_in": "r²SCAN+rVV10", "starting_structure": "a calculated one from the Alexandria database"}, "ground_state": {"method": "r²SCAN+rVV10", "program": "dft", "energy_above_hull_meV_per_atom": 41, "magnetic_order": "antiferromagnetic"}, "notes_on_the_results": {"notes": ["In the calculated order, spins are opposed in all of the Mn–Mn pairs at 3.02 Å. The real crystal's pattern can be another.", "It isn't an altermagnet, since an inversion takes one spin's atoms to the other's, which makes the two spins' bands the same at every k-point. Of the orders that were searched, the best altermagnet lies 137 meV per Mn higher. That compares the best order of each sort on the structure and k-points of the search's rougher runs, and so leaves out what each gains by relaxing."]}}